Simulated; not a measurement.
{"formula": "In2(BF4)F", "space_group": "Cm", "property": "band gap under pressure", "method": {"name": "r²SCAN+rVV10, from cells of slightly less and more volume with the shape and atoms relaxed, at 0 K", "program": "dft", "known_error": "In our tests of r²SCAN on nine mostly stiff crystals without moments, the gap's dE/d ln V was on average 1.0 eV from the measured one and its dE/dP 7 meV per GPa, though a soft crystal's error per GPa can be many times that."}, "notes": ["Its molecules, chains or layers are only weakly bound to one another, so the modulus, and any slope per GPa, is rough.", "The remaining notes are on the crystal's structure and ground state.", "The gap of a halide in r²SCAN+rVV10 is typically 25 to 35% too narrow, by our tests."], "values": {"gap_slope_with_pressure_meV_per_GPa": 198, "gap_slope_with_log_volume_eV": -5.56, "least_direct_gap_slope_with_log_volume_eV": -5.62, "hydrostatic_bulk_modulus_GPa": 28.1}, "structure": {"cell": {"a": 5.496, "b": 8.391, "c": 5.816, "beta": 104.47}, "sites": [["In", "4b", 0, 0.2232, 0], ["B", "2a", 0.3703, 0, 0.4653], ["F", "2a", 0.1222, 0, 0.3071], ["F", "2a", 0.5452, 0, 0.3303], ["F", "2a", 0.9545, 0, 0.8119], ["F", "4b", 0.3922, 0.1382, 0.6023]], "relaxed_in": "r²SCAN+rVV10", "starting_structure": "a calculated one from the Alexandria database"}, "ground_state": {"method": "r²SCAN+rVV10", "program": "dft", "energy_above_hull_meV_per_atom": 38, "band_gap_eV": 1.16, "magnetic_order": "none"}, "notes_on_the_results": {"notes": ["With 2% less and more volume (steps of 0.02 in ln V), and the shape and atoms relaxed, the pressure changes by +0.59 and −0.53 GPa, which is a bulk modulus of 28.1 GPa. Each 1% of volume changes a by 0.26%, b by 0.41% and c by 0.38%, and the angles too.", "The r²SCAN+rVV10 gap changes by +111 meV when squeezed and by −111 meV when stretched, so dE/d ln V is −5.56 eV and dE/dP is 197.7 meV per GPa.", "The least direct gap changes by +113 meV when squeezed and by −112 meV when stretched, so its dE/d ln V is −5.62 eV and its dE/dP is 199.9 meV per GPa."]}, "run_times": {"this_property": ["r²SCAN+rVV10 relaxation in a fixed cell, 7 runs (8 atoms, 288 k-points): from 7 s (1 step) to 17 s (5 steps) on 16 vCPUs (AMD EPYC), summing to 83 s.", "r²SCAN+rVV10 single point with band energies, 3 runs (8 atoms, 84 k-points, bands at 76 k-points): 12 to 13 s each on 4 vCPUs (AMD EPYC), summing to 38 s.", "Together these used 25 vCPU-minutes."]}}